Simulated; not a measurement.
{"formula": "Bi2GeO5", "space_group": "Cmc2_1", "property": "second-order optical susceptibility", "method": {"name": "r²SCAN perturbation theory to third order, for the electrons at low frequency with the ions held", "program": "The DFT code, with our own scripts for the figures over directions", "known_error": "In our tests on 17 crystals with gaps over 1.5 eV in r²SCAN, a main entry was typically 15% from the one measured with infrared light and at worst 3 times it, in NaNO₂, and small entries were far rougher."}, "notes": ["The response has local fields but no excitons, and keeps r²SCAN's own gap, which is about 3.1 eV on its k-mesh, though a mesh can miss the band edges.", "d is half of χ⁽²⁾, in Voigt's notation with x, y and z along a, b and c. Symmetry, and Kleinman's at low frequency, gives the entries that aren't listed, and all change sign in the inverted crystal.", "A powder's d is Kurtz and Perry's root mean square over orientations, which ignores phase matching. The largest d is a size, without its sign.", "Where a cation has a lone pair, as Pb, Bi and Sn can, r²SCAN can greatly overstate the polar distortion, as it did in PbTiO₃ and Sn₂P₂S₆.", "The tests that give the known error had no compound of Bi.", "The values leave out spin–orbit coupling.", "The remaining notes are on the crystal's structure and ground state.", "With spin–orbit coupling a gap in r²SCAN is usually too narrow, so it needn't be nearer the real one than the gap without."], "caution": "The crystal's structure or ground state is in some doubt; see the notes after the results.", "values": {"powder_d_pm_per_V": 2.9, "largest_d_with_pump_and_harmonic_polarised_alike_pm_per_V": 4.36, "light_polarised_for_that_d": "at θ = 54° from z and φ = 90° from x", "d_pm_per_V": {"d32": -3.69, "d31": -1.87, "d33": -0.53}, "refractive_indices_for_light_polarised": {"along a": 2.145, "along b": 2.217, "along c": 2.234}, "miller_ratio_pm_per_V": 0.051}, "structure": {"cell": {"a": 15.722, "b": 5.52, "c": 5.402}, "sites": [["Bi", "8b", 0.1684, 0.2194, 0], ["Ge", "4a", 0, 0.3138, 0.4577], ["O", "4a", 0, 0.4164, 0.7717], ["O", "8b", 0.0959, 0.1682, 0.4064], ["O", "8b", 0.2481, 0.0147, 0.7235]], "relaxed_in": "r²SCAN", "starting_structure": "a calculated one from the Materials Project"}, "ground_state": {"method": "r²SCAN", "program": "dft", "energy_above_hull_meV_per_atom": 8, "magnetic_order": "none"}, "notes_on_the_results": {"notes": ["Miller's ratio is the powder's d over the cube of the mean linear susceptibility. The run bounds its own numerical error at 0.09 pm/V in an entry of d.", "The remaining notes are on the crystal's structure and ground state.", "Learned potentials relaxed some other structures of this formula and put them higher, and DFT didn't calculate them, so one may still be lower.", "Without spin–orbit coupling, a wide gap in r²SCAN of an oxide of Bi is typically within about 10% of the measured edge of absorption."]}, "run_times": {"this_property": ["r²SCAN DFPT Raman tensors and χ⁽²⁾ with their ground state (16 atoms, 3×3×3 k-mesh, 6×6×6 k-mesh for the field's response in a reduced basis): 15 min on 16 vCPUs (AMD EPYC)."]}}